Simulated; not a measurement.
{"formula": "LaTh3N4", "space_group": "Cmmm", "property": "optical response and colour of a metal", "method": {"name": "r²SCAN", "program": "dft", "known_error": "In our tests on 21 metals, its reflectance near 633 nm missed the measured one by 4 percentage points in the median, but by 19 to 28 in copper, TiN and AuAl₂, and in an earlier test by 38 in VN."}, "notes": ["The spectrum is that of independent particles, without local fields or spin–orbit coupling. The free electrons' damping isn't calculated, but taken as 0.1 eV. The transitions between bands are smeared by 0.1 eV, and their lifetimes, which would smooth peaks and dips, are left out.", "A reflectance is a flat surface's at normal incidence, and the colour is that of its mirror reflection in daylight. They and ε are means over polarisations. The film is free-standing and has that mean ε, and the sunlight is AM1.5G. The sphere is far smaller than the wavelength, and a value for a range is a mean over photon energy. The dip is the lowest clear local minimum from 390 to 750 nm, and its place is only rough.", "r²SCAN misplaces the f levels of La, so the transitions from or to them are unreliable.", "The lowest plasmon is taken as the first energy at which ε₁ rises through zero with an ε₂ under 2, or under 5 if that zero is sharp. The strongest peak of energy loss can lie far higher."], "structure": {"cell": {"a": 7.351, "b": 10.4, "c": 3.676}, "sites": [["La", "2a", 0, 0, 0], ["Th", "2b", 0.5, 0, 0], ["Th", "4f", 0.25, 0.25, 0.5], ["N", "4h", 0.2665, 0, 0.5], ["N", "4i", 0, 0.2575, 0]], "relaxed_in": "r²SCAN", "starting_structure": "a calculated one from the Alexandria database"}, "values": {"unscreened_plasma_energy_of_free_electrons_eV": 4.84, "least_unscreened_plasma_energy_over_polarisations_eV": 4.68, "polarisation_of_plasmon_and_onset": "none, as they are those of the mean ε", "lowest_plasmon_eV": 2.25, "interband_onset_eV": null, "width_of_clear_window_above_plasmon_eV": 0.0, "reflectance_percent": {"450 nm": 10, "550 nm": 18, "633 nm": 59, "650 nm": 65}, "permittivity_at_633_nm": {"ε1": -2.3, "ε2": 1.6}, "dip_in_reflectance": {"wavelength_nm": 500, "reflectance_percent": 7}, "interband_ε2": {"0.5 eV": 46, "0.75 eV": 9.7, "1 eV": 3.2, "1.25 eV": 1.4, "1.5 eV": 0.72, "2 eV": 1.3, "3 eV": 1.9, "5 eV": 5.2}, "plasmonic_quality_−ε1/ε2_at_633_nm": 1.5, "colour_CIELAB": {"L*": 57, "a*": 37, "b*": 33, "C*": 50}, "sunlight_absorbed_by_an_opaque_piece_percent": 37, "daylight_through_a_10_nm_film_percent": 84, "width_of_hyperbolic_range_eV": 0.0, "absorption_of_a_small_sphere_in_water_um2_per_um3": {"400 to 700 nm": 35, "700 to 1350 nm": 10}, "mean_interband_ε2_from_800_to_2500_nm": 7.7}, "ground_state": {"method": "r²SCAN", "program": "dft", "energy_above_hull_meV_per_atom": 8, "magnetic_order": "none"}, "notes_on_the_results": {"notes": ["The free electrons' plasma energy is 4.84 eV (4.7 along a, 4.8 along b and 5.0 along c). With the transitions between bands, the lowest plasmon lies at 2.25 eV, where the mean ε₁ rises through zero and ε₂, with the free electrons' part, is 1.5. By axis, the lowest plasmons are: 2.25 eV along a, 2.26 eV along b and 2.25 eV along c.", "Up to 8 eV, the mean ε₂ of the transitions between bands has a local peak of 9.9 at 5.9 eV. It is already over 1 at 0.3 eV, the lowest energy that is looked at, so no onset is given. But it falls under 1 higher up. Counting only energies below 5 eV, it stays there longest from 1.36 eV, and that stretch ends at 1.80 eV. It is over 1 at the plasmon, so no clear window, in which it would stay under 1, opens there.", "At 633 nm, depending on the polarisation, it reflects 62% along a, 59% along b and 57% along c, a contrast of 4 points by the unrounded values.", "Between 0.5 and 5 eV, a small sphere of it in water absorbs with its most prominent peak at 1.84 eV, where its cross-section for each volume is 135 μm² per μm³ and ε is −3.7 + 1.3i for the polarisation that absorbs most. The sphere's plasmon needs ε₁ near −3.5 and a small ε₂."]}, "run_times": {"this_property": ["r²SCAN single point with independent-particle optics (8 atoms, 432 k-points, 216-point k-mesh for the optics, 125 bands, k·p interpolation between the k-points): 50 s on 4 vCPUs (AMD EPYC)."]}}